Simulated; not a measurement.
{"formula": "FeSbO4", "space_group": "I-4m2", "property": "magnetic ordering temperature, exchange couplings and magnons", "method": {"name": "r²SCAN linear response, with a classical Monte Carlo", "program": "The DFT code and UppASD 6.0.2"}, "notes": ["The spins are turned slightly, with all the electrons free to relax, and the energy is mapped on E = −Σ J e·e over pairs of unit vectors, so a positive J favours parallel spins.", "The response leaves out the U with which the crystal was relaxed.", "The Curie–Weiss temperature is much rougher than an ordering temperature, and can have the wrong sign where couplings compete.", "A coupling's neighbours are the number of such pairs that an atom of its first site has, on average.", "With the same couplings, quantum spins S would have mean-field and Curie–Weiss temperatures (S + 1)/S times as large as these classical ones.", "The values leave out spin–orbit coupling.", "The remaining notes are on the crystal's structure and ground state.", "In our tests on oxides, the gap in r²SCAN with a U missed measured ones by 0.5 eV on average, and was about as often too wide as too narrow.", "r²SCAN+U can choose the wrong magnetic order, or give one to a crystal that really has none."], "caution": "Some of these results are doubtful; see the notes after them.", "values": {"neel_temperature_K": 318, "mean_field_temperature_K": 809, "curie_weiss_temperature_K": -865, "model_keeps_the_order": true, "magnon_bandwidth_meV": 89, "fastest_magnon_speed_km_per_s": 36, "mean_spins_with_what_they_induce_μB": {"Fe": 4.78}, "chief_couplings": [{"pair": "Fe–Fe", "distance_Å": 3.88, "neighbours": 4, "spins": "opposed", "J_meV": -53.7}, {"pair": "Fe–Fe", "distance_Å": 5.65, "neighbours": 8, "spins": "half opposed", "J_meV": -0.29}, {"pair": "Fe–Fe", "distance_Å": 7.77, "neighbours": 4, "spins": "parallel", "J_meV": -1.1}]}, "structure": {"cell": {"a": 3.884, "c": 9.873}, "sites": [["Fe", "2a", 0, 0, 0], ["Sb", "2c", 0, 0.5, 0.25], ["O", "4e", 0, 0, 0.2108], ["O", "4f", 0, 0.5, 0.0517]], "relaxed_in": "r²SCAN+U (U = 2.5 eV on Fe)", "starting_structure": "a calculated one from the Alexandria database"}, "ground_state": {"method": "r²SCAN+U", "program": "dft", "energy_above_hull_meV_per_atom": 48, "magnetic_order": "antiferromagnetic"}, "notes_on_the_results": {"notes": ["In this calculation it is an insulator.", "All of one atom's couplings add up to: Fe +209 meV. In such a sum each counts as positive where it favours this order. The model fades them out between 7 and 14 Å, and each sum is of the faded ones, though the chief couplings are given whole. In the model, parallel spins lie 216 meV per spin above this order, with the structure held.", "This order isn't quite stable in the model, but cooling it in UppASD finds nothing that is lower by a thousandth of its energy.", "In one direction its order has next to no stiffness, since its layers or chains are hardly coupled or since couplings cancel, and a lone layer or chain of such spins never quite orders. So the Monte Carlo's figure is only an estimate: the temperature at which the order spreads across the finite sample that was simulated, or across one of its layers. Whether and where the real crystal orders would depend on its anisotropy and on quantum fluctuations, which are left out.", "The magnons are from linear spin-wave theory without anisotropy. The long waves' speed in the slowest direction couldn't be settled.", "The response is on a k-mesh of 162 points, with a smearing of 0.05 eV.", "For Cr, Mn, Fe and Ni, r²SCAN's couplings are usually too strong (judging by Alaei et al., arXiv:2504.15764). Classical spins order too low, which partly hides that in the temperature.", "The remaining notes are on the crystal's structure and ground state.", "The crystal lies 48 meV per atom above another structure of this formula, one from the Materials Project in space group I4_1md."]}, "run_times": {"this_property": ["r²SCAN single point (12 atoms, 90 k-points, spin-polarised, light settings): 11 s on 4 vCPUs (AMD EPYC).", "r²SCAN single point with exchange couplings (12 atoms, 162 k-points, spin-polarised): 59 s on 16 vCPUs (Intel Xeon).", "UppASD, classical Heisenberg Monte Carlo temperature scan with the model's ground state and spin waves (2 spins and 142 couplings per cell, supercells of some thousands of spins): 3.8 min on 2 vCPUs (AMD EPYC).", "Together these used 24 vCPU-minutes."]}}